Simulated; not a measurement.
{"formula": "Sc3Te2S2", "space_group": "C2/m", "property": "Bader charges", "method": {"name": "r²SCAN, with Bader's analysis of the density", "program": "our DFT code", "known_error": "In our tests on over 100 crystals, our DFT code's and VASP's mean charges of an element differed by 0.01 e in the median, and by about 0.3 e at most, in perchlorates, where our DFT code's match a calculation with all the electrons."}, "notes": ["A Bader charge is not an oxidation state: in a salt it's usually smaller, and in an alloy it also counts how the atoms share the space.", "Our own script averages the atoms' charges, and gives any maximum of the density on a bond between two like atoms of a non-metal or metalloid to those atoms.", "Electrons between the atoms, as in an electride, count as an atom's unless the density has a maximum there.", "The values leave out spin–orbit coupling."], "values": {"mean_charges_e": {"Sc": 1.71, "Te": -1.11, "S": -1.45}, "mean_basin_volumes_Å3": {"Sc": 11.2, "Te": 38.9, "S": 27.7}}, "structure": {"cell": {"a": 12.668, "b": 3.81, "c": 6.984, "beta": 98.27}, "sites": [["Sc", "2a", 0, 0, 0], ["Sc", "4i", 0.2413, 0, 0.7691], ["Te", "4i", 0.1199, 0, 0.3792], ["S", "4i", 0.3714, 0, 0.0984]], "relaxed_in": "r²SCAN", "starting_structure": "a calculated one from the Alexandria database"}, "ground_state": {"method": "r²SCAN", "program": "our DFT code", "energy_above_hull_meV_per_atom": 51, "magnetic_order": "none"}, "run_times": {"this_property": ["Our DFT code, r²SCAN single point with Bader charges (7 atoms, 600 k-points): 9 s on 16 vCPUs (AMD EPYC)."]}}